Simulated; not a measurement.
{"formula": "RbNpS2", "space_group": "R-3m", "property": "magnetic ground state among collinear orders", "method": {"name": "r²SCAN+rVV10", "program": "dft", "known_error": "On compounds of Ce, Yb and the actinides in our tests, it told rightly whether a magnet has a net moment or is an antiferromagnet in 29 of 41, and gave moments to 30 of 43 that have no magnetic order."}, "notes": ["The moments are spins alone, and a site's is that within a sphere whose radius is about 0.4 of its atom's shortest bond.", "The values with spin–orbit coupling rest on a further run, with no atom moved and the spins started along c. All the others leave it out. A small change in an actinide's spin doesn't show that the coupling matters little.", "A partly filled 5f shell has several states in r²SCAN, and a calculation can end in one that is up to 0.1 eV per atom above the lowest, with another gap and another ranking of the magnetic orders.", "The moments on neptunium are the spins alone, without the orbital moment, which opposes the spin and is usually as large or larger. The real moments on neptunium, and their order, may be quite different, or they may vanish.", "r²SCAN puts the filled 5f levels of neptunium too high and the empty ones too low, so the real gap may be much wider than r²SCAN's.", "The ground state's two gaps alone don't show whether spin–orbit coupling has inverted the bands.", "With spin–orbit coupling a gap in r²SCAN+rVV10 is usually too narrow, unless the bands are inverted, so it needn't be nearer the real one than the gap without."], "caution": "Some of these results are doubtful; see the notes after them.", "structure": {"cell": {"a": 4.167, "c": 22.872}, "sites": [["Rb", "3a", 0, 0, 0], ["Np", "3b", 0, 0, 0.5], ["S", "6c", 0, 0, 0.2327]], "relaxed_in": "r²SCAN+rVV10", "starting_structure": "a calculated one from the Alexandria database"}, "values": {"magnetic_order": "ferromagnetic", "kind_of_order_is_decided_in_this_method": false, "net_moment_μB_per_formula_unit": 4.0, "magnetisation_T": 0.41, "site_moments_μB": {"Np": 3.68, "S": -0.03}, "with_spin_orbit": {"sizes_of_spin_moments_μB": {"Np": 3.53}, "net_spin_moment_μB_per_formula_unit": 3.88}, "without_it_on_the_same_k_points": {"sizes_of_spin_moments_μB": {"Np": 3.68}, "net_spin_moment_μB_per_formula_unit": 4.0}, "list_of_orders_from_another_structure_or_filling": [{"order": "spins opposed in none of the Np–Np pairs at 4.17 Å and all at 7.99 Å", "energy_meV_per_magnetic_atom": -1.8}, {"order": "parallel spins", "energy_meV_per_magnetic_atom": 0}, {"order": "spins opposed in 2/3 of the Np–Np pairs at 4.17 Å and 2/3 at 7.99 Å", "energy_meV_per_magnetic_atom": 8.5}, {"order": "spins opposed in 2/3 of the Np–Np pairs at 4.17 Å and 1/3 at 7.99 Å", "energy_meV_per_magnetic_atom": 9.1}]}, "ground_state": {"method": "r²SCAN+rVV10", "program": "dft", "energy_above_hull_meV_per_atom": 0}, "notes_on_the_results": {"notes": ["By their coarse meshes of k-points, the list's energies can be several meV off.", "The runs in the list of orders had another structure, spin state or filling of the orbitals than the ground state, so their energies don't measure the coupling of its spins.", "The magnetic order is undecided, since the lowest states are too close to rank with confidence. One of them has opposed spins and no net moment, and the values are for another.", "This is the lowest state found from 13 collinear starts. The list's distances and energies, per Np, are from rougher runs with fewer k-points, on one structure close to the final one. With the two compared states relaxed and with the full k-points, the best other state lies 0.1 meV per Np higher. The gap depends on the order: in r²SCAN+rVV10 and on the same k-points, another state, with opposed spins and no net moment, has a gap that is 0.19 eV wider.", "Parallel spins gain 361 meV per Np on leaving the crystal's symmetry, under which the electrons share a degenerate level's orbitals equally. That comes from filling some of those orbitals rather than others, together with the distortion, and mostly from the filling if the atoms hardly move.", "Spin–orbit coupling, which the search of orders leaves out, splits an f shell's levels by itself, so the real crystal may gain nothing by distorting."]}}